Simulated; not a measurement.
{"formula": "NiRh2Se4", "space_group": "C2/m", "property": "electric field gradients and quadrupole couplings", "method": {"name": "r²SCAN", "program": "our DFT code", "known_error": "In our tests on 74 crystals, none a known magnet or with a U, 83 quadrupole couplings lay typically 10% from the measured ones, but small ones can be far off, and in four salts with nearly degenerate d orbitals Fe's Mössbauer splittings were mostly 1.6 to 3 times too large."}, "notes": ["The gradients are for atoms at rest. Vzz is the tensor's principal value of largest size. A coupling is the size of eQVzz/h, for the isotope's tabulated quadrupole moment Q (Stone, IAEA, INDC(NDS)-0833, 2021). A site's number counts its element's sites in the structure's order.", "The gradient at Ni is less sure than the known error says. In our repeats of gradients over 0.3 × 10²¹ V/m² that passed our other checks, our DFT code's and VASP's sizes differed by over a quarter at 17 of 48 sites of Ni and 12 of 44 of Ir, against 4% of all others.", "The gradients are those of the magnetic state, whose order, uneven filling of the orbitals or slight distortion can give a site a gradient or an asymmetry that the structure's symmetry forbids. Where it makes a site's atoms differ, the largest is given. An NQR line leaves out the hyperfine field of that order, which would split it.", "The remaining notes are on the crystal's structure and ground state.", "A real form can lie above another if it is made at high pressure or temperature. DFT can also misrank two forms, as r²SCAN puts rutile above anatase, and hcp Co above bcc.", "Without a U, r²SCAN can turn an insulating sulfide or selenide with moments into a metal, as r²SCAN did GaV₄S₈ in our tests, though most such metals had no gap in HSE06 either.", "r²SCAN can give a metal moments that are too large, or that the real one lacks, and can choose the wrong order."], "caution": "Some of these results are doubtful; see the notes after them.", "values": {"sites": {"Ni": {"Vzz_1e21_V_per_m2": -2.59, "asymmetry": 0.41, "Vzz_axis": "at 44° to its shortest bond (to Se)", "isotope": "61Ni", "quadrupole_coupling_size_MHz": 10.1, "highest_NQR_line_MHz": 5.21}, "Rh": {"Vzz_1e21_V_per_m2": 1.92, "asymmetry": 0.97}, "Se1": {"Vzz_1e21_V_per_m2": 4.92, "asymmetry": 0.6}, "Se2": {"Vzz_1e21_V_per_m2": 5.47, "asymmetry": 0.98}}}, "structure": {"cell": {"a": 12.594, "b": 3.683, "c": 6.402, "beta": 119.86}, "sites": [["Ni", "2a", 0, 0, 0], ["Rh", "4i", 0.2603, 0, 0.2732], ["Se", "4i", 0.1263, 0, 0.4543], ["Se", "4i", 0.3699, 0, 0.0309]], "relaxed_in": "r²SCAN", "starting_structure": "a measured one from the Crystallography Open Database"}, "ground_state": {"method": "r²SCAN", "program": "our DFT code", "energy_above_hull_meV_per_atom": 49, "magnetic_order": "antiferromagnetic"}, "notes_on_the_results": {"notes": ["By Löwdin's projections, Ni's d orbitals hold 8.68 electrons, and dxy + dx²−y² − (dxz + dyz)/2 − dz² is −0.06, with z along the axis of Vzz. These counts move charge from anions to cations, so they compare only between sites with like neighbours, and to about 0.03 electron. A positive imbalance makes Vzz more positive, but uneven p orbitals, which aren't counted, often outweigh it.", "At Rh, Se1 and Se2, a coarser mesh of k-points may change the gradient by up to a quarter, or by 0.04 × 10²¹ V/m² where it is small.", "Where the asymmetry is near 1, Vzz's sign and axis say little.", "The remaining notes are on the crystal's structure and ground state.", "The crystal lies 49 meV per atom above another structure of this formula, one built by analogy with a form of NiRh₂S₄, in space group Fd-3m.", "A non-collinear magnetic order, of which none was calculated, is likely to be lower."]}, "run_times": {"this_property": ["Our DFT code, r²SCAN single point with electric field gradients, 2 runs (14 atoms, spin-polarised): 94 s (336 k-points) and 2.0 min (672 k-points) on 16 vCPUs (AMD EPYC).", "Our DFT code, r²SCAN single point (14 atoms, 336 k-points, spin-polarised): 1.7 min on 16 vCPUs (AMD EPYC).", "Together these used 84 vCPU-minutes."]}}